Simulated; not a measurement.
{"formula": "CeMgNi4", "space_group": "F-43m", "property": "phonon-limited electrical resistivity", "method": {"name": "An attempt at harmonic phonons and their coupling to the electrons by linear response in r²SCAN, without spin–orbit coupling, and then at the Boltzmann equation, whose result our own script scales to the converged plasma energy", "program": "dft", "known_error": "In our tests it gave 0.35 to 1.6 times the measured resistivities of 37 compounds, and typically 0.85 times, but no crystal in those tests has f electrons among its bands. Those runs had passed the checks that this one failed."}, "notes": ["The DFT code relaxed the crystal again in r²SCAN, where its volume is the same. Linear response gave its harmonic phonons and their coupling to the electrons, on a mesh that stands for a supercell 12 Å wide. The electrons' smearing of 0.4 eV, with which the phonons were calculated, can hide a weak charge-density wave. For the sums over the Fermi surface, the phonons and their coupling were interpolated onto a much denser mesh.", "r²SCAN treats the f electrons of Ce as ordinary band electrons, which is wrong where they are nearly localised. Their repulsion, which is left out, makes them heavier and scatters the carriers, so the real resistivity may be several times higher. Spin–orbit coupling is left out, which may matter with Ce.", "The remaining notes are on the crystal's structure and ground state.", "r²SCAN leaves the 4f electron of trivalent Ce at the Fermi level, which can make an insulator a metal. A partly filled 4f shell has several states in r²SCAN, and a calculation can end in one that is up to 0.1 eV per atom above the lowest."], "caution": "Some of these results are doubtful; see the notes after them.", "values": {"resistivity_300K_microohm_cm": null}, "structure": {"cell": {"a": 6.962}, "sites": [["Ce", "4a", 0, 0, 0], ["Mg", "4c", 0.25, 0.25, 0.25], ["Ni", "16e", 0.6236, 0.6236, 0.6236]], "relaxed_in": "r²SCAN", "starting_structure": "a calculated one from the Materials Project"}, "ground_state": {"method": "r²SCAN", "program": "dft", "energy_above_hull_meV_per_atom": 0, "magnetic_order": "none"}, "notes_on_the_results": {"notes": ["No value is given. It is a semimetal or a poor metal, with a plasma energy of 1.2 eV in r²SCAN, whose few carriers depend too much on the functional and the mesh.", "The run's numbers follow all the same. They may be far off.", "By the Boltzmann equation, phonons give a perfect crystal 36.0 μΩ cm at 300 K.", "Carriers, in r²SCAN: a plasma energy of 1.18 eV, 0.23 states per eV per atom at the Fermi level, and a root mean square speed of 0.18 × 10⁶ m/s. The density of states is averaged over much less than 0.1 eV, and a mean over that range differs from it.", "Scattering: λ = 0.05, and λ_tr = 0.05 with each collision counted by how much it turns the current. Half of λ_tr comes from phonons under 16.1 meV. The lifetime, by Drude's formula, is 97.0 fs.", "In μΩ cm, the resistivity is 1207 λ_tr over the square of the plasma energy in eV, times 0.95 for how fully 300 K excites the phonons, and times 0.81 for the rest: the current favours the states that scatter least, and the bands change within kT of the Fermi level. With only the temperature and the phonons' excitation changed, as in Ziman's formula, it rises by 0.364% per K at 300 K, and falls to 5.54 μΩ cm at 77 K, where that formula errs high. Half of the resistivity at 77 K comes from phonons under 14.2 meV.", "The mean free path, weighted by the current, is 18.5 nm. A square wire 8 nm wide along an edge of the cubic cell would have 121 μΩ cm, if its walls scatter every electron diffusely. Wires in other directions may differ: in our two tests on cubic metals, they gave up to 7% more in NiAl, and about twice as much in ReO₃.", "By Drude's formula, the resistivity is scaled from the plasma energy on the Fermi surface's mesh to the converged one. The mean free path isn't scaled, and its change with the mesh isn't given. With an eighth of the points on the mesh for the Fermi surface, the resistivity comes out 2% lower, and the wire's differs by 1%. The full mesh's density of states is within 3% of the converged one. The phonons' own mesh wasn't refined. At q = (0.5, 0.5, 0.5) in the reciprocal axes of the cell that is given, where a distortion would double the primitive cell, the phonons are merely interpolated, so an instability there could be missed."]}, "run_times": {"this_property": ["r²SCAN single point, 2 runs (6 atoms): 4 s (5×5×5 k-mesh) and 9 s (1,024 k-points) on 4 vCPUs (Intel Xeon).", "r²SCAN relaxation (6 atoms, 432 k-points, 2 steps): 6 s on 4 vCPUs (Intel Xeon).", "r²SCAN DFPT electron–phonon coupling with its ground state, Boltzmann resistivity and Eliashberg equations (6 atoms, 432 k-points, 16-point q-mesh, 8,192-point fine k- and q-mesh): 22 min on 16 vCPUs (Intel Xeon).", "Together these used 6.0 vCPU-hours."]}}